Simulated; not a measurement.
{"material": "amorphous Al₇₉Sr₂₁ oxide", "family": "amorphous high-κ oxides", "design": {"base": "Al", "second": "Sr", "second_percent": 21, "third": null, "third_percent": 0, "fourth": null, "fourth_percent": 0, "nitrogen": 0}, "nominal_atomic_percent": {"Al": 32.99, "O": 58.25, "Sr": 8.77}, "method": "One cell of this glass, which learned potentials quenched from the melt and DFT then relaxed. One cell's values scatter about the glass's. Springs kept the hot anions from pairing. So fast a quench leaves more disorder than a real glass has, and the composition may really crystallise or unmix. VASP then calculated the cells in r²SCAN+rVV10 at one k-point, without spin. A cell counts as relaxed if no force is over 0.15 eV/Å. A learned potential proposes how the ions follow a strain or a field, and directions in which it slides are pinned. That can leave one cell's modulus a fifth too high. The moduli are Voigt's averages, an upper bound. Neighbours are counted within 1.32 times the cation's usual distance to its three nearest anions, and their means are over the cations. The mean bond length averages each kind of bond's median. The formation energy is from the elements' crystals and molecules, whose runs had their own cutoff and k-meshes, with no correction. The electrons' responses are plain r²SCAN's. The spectrum is of independent electrons on a finer mesh, with the empty bands raised by HSE06's shift. Tauc's line is fitted where α is 30,000 to 200,000 per cm, and no gap is given where it ends well below the cells' lowest transitions. The index is at 633 nm, from ε∞ in a finite field, with that spectrum's dispersion.", "check_against_measurements": {"summary": "Against measurements on dense films and bulk glasses of oxides and oxynitrides, this method's mean error, and its root-mean-square error in a change, were: density 1% low and 5% (45 cases); Young's modulus 18% low and 21% (29 cases); index 1% high and 3% (34 cases); dielectric constant κ 3% low and 37% (76 cases); Tauc gap 13% low and 23% (31 cases, and 1 with no value). Over amorphous materials of all sorts, they were 1% high and 2% for 50 bond lengths, and 1% high and 13% for 53 coordination numbers. No formation energy or thermal conductivity was compared.", "properties": {"density": {"bar": "met", "least_change_taken_as_resolved": "12%"}, "Young's modulus": {"bar": "missed, with an error in a change of 21% (23% among films), against a bar of 11% and 64% for predicting no change", "least_change_taken_as_resolved": "26%"}, "refractive index": {"bar": "missed, with an error in a change of 4.1% among films, against a bar of 3.5% and 19% for predicting no change", "least_change_taken_as_resolved": "7%"}, "dielectric constant κ": {"bar": "missed, with an error in a change of 37% (45% among films), against a bar of 15% and 90% for predicting no change", "least_change_taken_as_resolved": "57%"}, "Tauc gap": {"bar": "missed, with an error in a change of 23%, against a bar of 9% and 39% for predicting no change", "least_change_taken_as_resolved": "26%"}, "mean bond length": {"bar": "missed, with an error in a change of 2.7% among films, against a bar of 2% and 22% for predicting no change", "least_change_taken_as_resolved": "4%"}, "mean coordination number": {"bar": "missed, with an error in a change of 13% (15% among films), against a bar of 10% and 69% for predicting no change", "least_change_taken_as_resolved": "17%"}}}, "atoms_in_the_cell": {"Al": 34, "O": 60, "Sr": 9}, "density_g_per_cm3": 3.469, "youngs_modulus_gpa": 113.591, "mean_coordination": 4.86, "mean_bond_length_angstrom": 2.032, "formation_energy_ev_per_atom": -3.238, "bulk_modulus_gpa": 89.865, "shear_modulus_gpa": 44.051, "failures": [], "structure_from_the_learned_potential": {"cubic_cell_side_angstrom": 10.888, "positions_angstrom": {"Al": [[6.807, 5.202, 1.516], [2.061, 3.482, 3.067], [1.016, 3.482, 10.695], [5.102, 0.327, 1.624], [4.282, 5.808, 3.419], [2.693, 8.434, 4.244], [3.592, 4.043, 5.772], [0.849, 8.324, 6.507], [2.738, 10.713, 10.35], [3.626, 9.768, 6.795], [0.504, 9.321, 0.997], [0.098, 10.265, 4.188], [4.177, 7.562, 9.723], [8.962, 7.944, 8.068], [1.813, 8.637, 9.093], [2.149, 0.538, 2.41], [9.897, 4.718, 1.915], [8.657, 7.935, 1.916], [4.923, 0.683, 8.756], [8.633, 0.982, 5.582], [6.36, 9.475, 8.943], [9.827, 5.095, 9.317], [10.309, 2.238, 3.173], [2.063, 5.36, 8.617], [3.624, 6.654, 6.616], [8.697, 3.49, 7.086], [0.062, 7.471, 3.541], [4.062, 1.293, 4.482], [6.143, 8.172, 0.736], [8.72, 9.617, 10.617], [8.894, 8.541, 5.207], [6.09, 2.274, 6.529], [3.617, 8.556, 1.775], [10.534, 1.226, 0.423]], "O": [[3.112, 4.773, 7.293], [3.462, 9.188, 9.773], [9.673, 2.224, 1.539], [8.961, 1.951, 4.193], [0.597, 0.951, 3.65], [1.688, 7.009, 3.748], [6.082, 0.014, 9.921], [4.109, 7.589, 3.245], [9.337, 0.321, 10.414], [4.543, 6.87, 8.105], [8.07, 8.186, 3.698], [7.25, 6.892, 1.356], [3.182, 4.775, 2.522], [1.291, 9.356, 5.112], [2.383, 4.39, 10.078], [0.39, 2.059, 9.964], [4.733, 2.709, 5.409], [6.232, 4.475, 0.049], [8.662, 3.858, 8.832], [0.383, 4.99, 8.368], [3.384, 0.439, 1.0], [9.255, 1.789, 6.998], [7.001, 3.759, 6.513], [8.851, 6.523, 9.046], [1.083, 9.911, 10.075], [7.982, 7.955, 6.562], [9.484, 10.269, 5.249], [6.894, 0.929, 5.693], [9.907, 8.51, 0.475], [10.361, 7.547, 5.229], [8.223, 4.439, 2.258], [2.207, 3.673, 4.839], [5.179, 9.436, 1.605], [10.606, 8.556, 7.848], [10.537, 4.727, 0.175], [9.985, 6.523, 2.391], [2.047, 9.455, 7.542], [3.832, 8.329, 5.729], [7.627, 9.251, 1.03], [2.842, 9.823, 3.073], [1.861, 6.919, 6.758], [0.766, 0.17, 1.299], [1.961, 8.403, 1.15], [3.709, 0.18, 5.703], [4.356, 7.237, 0.626], [1.657, 2.95, 1.349], [0.115, 3.927, 3.155], [5.941, 1.762, 1.164], [5.711, 2.109, 8.204], [10.657, 9.106, 2.86], [5.988, 8.02, 9.839], [5.833, 5.088, 3.002], [4.283, 5.631, 5.224], [2.272, 6.966, 9.476], [3.003, 1.886, 3.211], [3.288, 0.995, 9.208], [5.15, 10.028, 7.724], [5.273, 0.586, 3.395], [8.144, 9.278, 8.952], [9.322, 4.671, 6.021]], "Sr": [[6.576, 5.45, 8.767], [6.838, 2.53, 3.259], [4.098, 3.196, 0.498], [10.836, 0.39, 8.262], [7.492, 2.138, 10.277], [7.623, 5.622, 4.813], [1.869, 6.112, 0.99], [0.596, 5.12, 5.75], [5.803, 9.404, 4.377]]}}, "structure_relaxed_by_dft": {"cubic_cell_side_angstrom": 10.846, "positions_angstrom": {"Al": [[6.781, 5.139, 1.529], [2.062, 3.441, 3.079], [1.044, 3.48, 10.655], [5.005, 0.312, 1.741], [4.262, 5.781, 3.408], [2.649, 8.391, 4.204], [3.635, 4.017, 5.78], [0.825, 8.265, 6.454], [2.66, 10.63, 10.299], [3.547, 9.795, 6.752], [0.452, 9.315, 0.953], [0.08, 10.198, 4.148], [4.08, 7.571, 9.642], [8.958, 7.891, 8.116], [1.542, 8.589, 8.985], [2.117, 0.532, 2.392], [9.859, 4.508, 1.873], [8.618, 7.839, 1.862], [4.831, 0.716, 8.69], [8.69, 0.959, 5.605], [6.326, 9.477, 8.856], [9.804, 5.044, 9.287], [10.292, 2.208, 3.181], [2.065, 5.331, 8.582], [3.635, 6.685, 6.554], [8.768, 3.481, 7.06], [0.022, 7.406, 3.489], [3.96, 1.292, 4.561], [6.086, 8.128, 0.697], [8.65, 9.618, 10.599], [8.859, 8.479, 5.21], [6.104, 2.291, 6.564], [3.57, 8.526, 1.742], [10.48, 1.261, 0.37]], "O": [[3.105, 4.688, 7.291], [3.364, 9.166, 9.66], [9.792, 2.444, 1.497], [8.902, 1.806, 4.097], [0.624, 0.938, 3.669], [1.66, 6.965, 3.693], [6.014, 0.06, 9.823], [4.075, 7.547, 3.217], [9.13, 0.401, 10.609], [4.51, 6.84, 8.054], [8.057, 8.072, 3.692], [7.179, 6.827, 1.326], [3.151, 4.755, 2.545], [1.273, 9.297, 5.064], [2.416, 4.389, 10.051], [0.429, 2.07, 9.886], [4.79, 2.7, 5.384], [6.208, 4.409, 0.063], [8.651, 3.794, 8.808], [0.398, 4.884, 8.315], [3.341, 0.412, 0.976], [9.516, 1.86, 6.856], [7.053, 3.74, 6.508], [8.787, 6.449, 9.057], [0.986, 9.925, 10.018], [7.991, 7.902, 6.59], [9.461, 10.184, 5.236], [6.964, 0.94, 5.84], [9.835, 8.458, 0.443], [10.333, 7.505, 5.21], [8.173, 4.38, 2.302], [2.254, 3.546, 4.874], [5.142, 9.389, 1.62], [10.691, 8.276, 7.951], [10.531, 4.716, 0.152], [9.929, 6.424, 2.354], [1.972, 9.439, 7.473], [3.828, 8.385, 5.664], [7.565, 9.173, 1.046], [2.825, 9.788, 3.059], [1.893, 6.89, 6.638], [0.711, 0.202, 1.31], [1.922, 8.409, 1.118], [3.324, 0.443, 5.914], [4.3, 7.225, 0.59], [1.678, 2.954, 1.352], [0.159, 3.89, 3.226], [5.889, 1.718, 1.289], [5.569, 2.199, 8.202], [10.592, 9.051, 2.823], [5.91, 8.041, 9.763], [5.797, 5.045, 3.005], [4.275, 5.624, 5.212], [2.193, 6.955, 9.399], [3.029, 1.857, 3.173], [3.153, 0.972, 9.106], [5.096, 10.045, 7.628], [5.19, 0.487, 3.548], [8.112, 9.248, 8.934], [9.34, 4.694, 5.998]], "Sr": [[6.536, 5.384, 8.728], [6.743, 2.5, 3.371], [4.097, 3.202, 0.559], [0.968, 1.09, 7.767], [7.404, 2.123, 10.286], [7.665, 5.587, 4.759], [1.821, 6.102, 1.004], [0.645, 5.095, 5.657], [5.833, 9.174, 4.224]]}}, "run_times": ["melt and quench on the learned potential PET-MAD-S 1.6 (with VASP's single points, to correct its pressure), 6 runs (98 to 103 atoms): 5,822 to 6,178 s each on 4 vCPUs (AMD EPYC).", "r²SCAN+rVV10 relaxation in VASP, 6 runs (98 to 103 atoms): 201 to 1,181 s each on 16 vCPUs (AMD EPYC, Intel Xeon).", "r²SCAN response to a field in VASP, 4 runs (103 atoms): 605 to 1,224 s each on 16 vCPUs (AMD EPYC, Intel Xeon).", "r²SCAN+rVV10 force constants in VASP, 4 runs (103 atoms): 427 to 936 s each on 16 vCPUs (AMD EPYC, Intel Xeon).", "r²SCAN+rVV10 elastic constants in VASP, 6 runs (98 to 103 atoms): 649 to 1,147 s each on 16 vCPUs (AMD EPYC, Intel Xeon).", "HSE06 levels in VASP, 4 runs (103 atoms): 147 to 230 s each on 16 vCPUs (Intel Xeon).", "r²SCAN optical spectrum in VASP, 4 runs (103 atoms): 322 to 687 s each on 16 vCPUs (AMD EPYC, Intel Xeon)."]}